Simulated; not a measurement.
{"property": "capture of carriers at a defect's level", "host": "wurtzite AlN", "formula": "AlN", "space_group": "P6_3mc", "defect": "Ge on a site of Al next to Ge on a site of Al", "symbol": "Ge_Al–Ge_Al", "level": "(-1/-2)", "method": "Every value is calculated by DFT, and not measured, in our plane-wave PAW DFT code. Each is under its method's name: the screened hybrid HSE06; DD-r²SCAN, which is r²SCAN with a share of 1/ε∞ = 0.236 of unscreened exact exchange; the middle-range hybrid HISS; or plain r²SCAN, whose gap is too narrow. The cell has 160 sites, on r²SCAN's lattice, with one mean-value k-point and smooth cutoffs centred on 480 eV (HSE06 and HISS) and 510 eV (DD-r²SCAN and r²SCAN). Each charge's start came from a search of many sites, shapes and spins in r²SCAN and HSE06, on an earlier build. HSE06 relaxed those starts. To find two states that a downhill path joins, one charge's structure is then given the other charge and relaxed. Each method relaxed both states at those spins, and followed each along the line through the minima, with closed shells kept unpolarised. Lower electronic states were searched for at both minima's structures, and not at the other points. The points take a looser SCF tolerance than the default, which moved a test's energy by under 0.2 meV. Where the carrier leaves its orbital on the defect, the difference of the two curves is extended as a straight line. Levels have Kumagai and Oba's correction (Phys. Rev. B 89, 195205), and count from that method's own band edges. The ions beyond the cell are added, as a second vibration that a point charge displaces, to the relaxation energies, Huang–Rhys factors, light, barriers and cross-sections. Cross-sections follow Alkauskas, Yan and Van de Walle (Phys. Rev. B 90, 075202), on each method's anharmonic curves. All take HSE06's electron–phonon coupling with the bands within 26 meV of the edge, uncorrected for the cell's charge, and a point charge's Sommerfeld factor at HSE06's harmonic mean mass. That analysis is by our own code. There is no spin–orbit coupling, dispersion term, vibrational entropy or narrowing of the gap by vibrations.", "lab_check": {"result": "This kind missed most of the marks that were set before it was compared with measurements. Only its levels passed. The figures are HSE06's, mostly for Si, Ge and GaN, and no gate oxide or silicon nitride was checked.", "levels": "Passed in HSE06 and DD-r²SCAN, and missed in the other two. 55 of 57 were found, and missed by 0.13 eV on average (10% of the gap), and by up to 0.67. DD-r²SCAN's missed by 0.13, HISS's by 0.18 and r²SCAN's by 0.28. Differences within a host missed by 0.14 eV, which is 90% of their mean size, though those over 0.2 eV had the right sign in 93% of pairs. The only three in oxides (Ga₂O₃ and ZnO) were all about 0.4 eV too shallow (34 to 71% of their depth). HSE06's gaps of GaN and AlN are 8% too narrow, and the other hybrids' 5 to 16% too wide. Oxides' gaps may be further off.", "relaxation_energies": "Missed. 20 were too large by 0.17 eV on average (53% of the measured mean), as an offset and not a factor, and the other hybrids' were larger still. In GaN about 0.07 eV of that comes from how the measured ones are defined. Changes within a host were good to 28%, and those over 0.1 eV had the right sign in 96% of pairs. Ten phonon energies were 37% too low, largely as they leave out the ions beyond the cell.", "light": "Missed. All 16 energies were too low, by 0.45 eV on average (17%; DD-r²SCAN's missed by 12% and HISS's by 11%) and by up to 1.3 in ZnO, though changes over 0.2 eV within a host all had the right sign. Ten widths in GaN were within 11% on average, but their order was unreliable.", "cross_sections": "Missed badly. 30 of 44 got a value. The 16 that release under three times their relaxation energy were off by a median factor of 10, and by up to 10⁵. The other 14 were off by a median factor of about 6,000, and by up to 10¹⁰ or more, nearly all too low, as were all 7 at attractive centres.", "barriers": "Missed. The cross-sections' own had a value for only 11, which missed by 0.02 eV on average, or as much as their size. Of the 16 classical barriers on the curves, 8 were under 0.1 eV, and the rest were 0.12 to 2.3 eV. So a high barrier or a small cross-section here doesn't show that the real capture is slow."}, "known_error": "A random sample, of 69 levels of 25 defects, was repeated in HSE06 in a cell about twice as large, at one k-point. In gaps over 2 eV the levels moved by 0.3% of the gap on average, the relaxation energies by 1.5% of their mean and the barriers by 5% of theirs. In narrower gaps those were 1.3%, 7% and 27%, the last mostly in a few cases. Cross-sections typically moved under twofold, but at worst by over 10⁵ (in Ge). By the later, fuller set of those repeats, about one in nine distances between the minima, and one in seven Huang–Rhys factors, moved by 10% or more. Searching 26 crossings in all coordinates changed their barriers by about 20% of their mean, and lowered 5 by over 0.1 eV. In a small cell, VASP's HSE06 repeated 172 sums of the two relaxation energies to 0.3% of their mean in the wider gaps, and to 0.5% in the narrower. In one more it ended in another electronic state, and was 55% higher. A barrier that rests on an extended curve is rough. Searching 61 defects again, with three times the random moves, found a lower state at 7 of their 183 stable charges (4%).", "definitions": "Q is the mass-weighted distance along the straight line from the higher charge's minimum (x = 0) to the lower's (x = 1). A charge's relaxation energy is its energy at the other's structure above its own minimum. Its phonon energy is from the cell's curvature along Q about that minimum, and its Huang–Rhys factor counts the phonons in its relaxation. A barrier on the curves is the least classical energy at which the two states meet, with the carrier at its band's edge. Tunnelling or a crossing off the line can make a real activation energy far lower, and a repulsive centre's field adds to it. Marcus's is (released − λ)²/4λ, for the mean relaxation energy λ, where the two are within twofold. A capture is inverted if it releases more than the final charge's relaxation energy. Light's energies are vertical ones, between the level and that band's edge. They're given where they lie in the gap and both charges keep the carrier on the defect, and don't show that it glows. A width is at half height, for a Gaussian. It takes one vibration along the line for all those in the cell, and so is narrower than they would give wherever soft and stiff ones both take part. A cross-section is for direct capture by many phonons alone, into one final structure, and is the coefficient over √(3kT/m), with the density-of-states mass. It leaves out capture through excited or hydrogen-like states, other vibrations, Auger capture and light, so a real one can be far larger. The carrier is taken to be in its band, though many oxides trap holes by themselves. A host's atom between the sites, with an empty site beside it, has sometimes just swung aside by about 1 Å, with its bonds whole. A small v is a vacancy.", "notes_with_values_in_HSE06_unless_they_name_another_method": ["Some of these results are doubtful; see the notes after them."], "band_gap_eV": {"HSE06": 5.59, "DD-r²SCAN": 6.65, "HISS": 6.62, "r²SCAN": 4.91}, "level_above_valence_band_eV": {"HSE06": 4.64, "DD-r²SCAN": 5.25, "HISS": 5.19, "r²SCAN": 4.11}, "distance_between_the_minima_u½Å": {"HSE06": 2.76, "DD-r²SCAN": 2.8, "HISS": 2.83, "r²SCAN": 2.72}, "longest_move_of_an_atom_Å": {"HSE06": 0.51, "DD-r²SCAN": 0.52, "HISS": 0.53, "r²SCAN": 0.49}, "part_of_each_relaxation_energy_from_ions_beyond_the_cell_eV": 0.2, "states": [{"charge": -1, "net_spin_μB": 1, "structure_in_HSE06": "One Ge lies on a 4-fold site of Al, with 3 N at 1.99 to 2.00 Å. One Ge lies 0.36 Å from a 4-fold site of Al, with 4 N at 1.86 to 2.04 Å. Those two atoms are 3.40 Å apart. Of the host's other atoms, these have drawn together: N–Al from 3.08 to 2.01 Å.", "relaxation_energy_eV": {"HSE06": 1.25, "DD-r²SCAN": 1.31, "HISS": 1.34, "r²SCAN": 1.22}, "phonon_energy_meV": {"HSE06": 39, "DD-r²SCAN": 40, "HISS": 41, "r²SCAN": 39}, "Huang_Rhys_factor": {"HSE06": 29.0, "DD-r²SCAN": 29.0, "HISS": 30.0, "r²SCAN": 28.0}}, {"charge": -2, "net_spin_μB": 0, "structure_in_HSE06": "One N lies between the sites, with 1 Ge at 1.88 Å and 3 Al at 1.88 to 2.01 Å. One Ge lies on a 4-fold site of Al, with 3 N at 1.99 Å. One Ge lies 0.44 Å from a 4-fold site of Al, with 3 N at 1.88 to 2.02 Å. A 4-fold site of N is empty, 1.05 Å from the N, 1.81 Å from the Ge and 2.32 Å from the Ge. Of the host's other atoms, these have drawn together: N–Al from 3.08 to 1.95 Å.", "relaxation_energy_eV": {"HSE06": 1.6, "DD-r²SCAN": 1.73, "HISS": 1.84, "r²SCAN": 1.51}, "phonon_energy_meV": {"HSE06": 57, "DD-r²SCAN": 60, "HISS": 61, "r²SCAN": 56}, "Huang_Rhys_factor": {"HSE06": 26.0, "DD-r²SCAN": 27.0, "HISS": 29.0, "r²SCAN": 25.0}}], "electron_capture": {"reaction": "Ge_Al–Ge_Al(-1) + e⁻ → Ge_Al–Ge_Al(-2)", "centre": "repulsive", "energy_released_eV": {"HSE06": 0.95, "DD-r²SCAN": 1.4, "HISS": 1.43, "r²SCAN": 0.79}, "barrier_on_the_curves_eV": {"HSE06": 0.08, "DD-r²SCAN": 0.02, "HISS": 0.03}, "Marcus's_barrier_eV": {"HSE06": 0.04, "DD-r²SCAN": 0.0, "HISS": 0.0, "r²SCAN": 0.06}, "absorbed_light_that_frees_the_carrier_eV": {"HSE06": 2.2, "DD-r²SCAN": 2.7, "HISS": 2.77, "r²SCAN": 2.01}, "direct_multiphonon_cross_section_at_300_K_cm²": {"HSE06": 2.8e-17, "DD-r²SCAN": 2.6e-16, "HISS": 1.9e-16, "r²SCAN": 1.2e-17}, "its_range_among_the_hybrids_in_decades": 1.0, "in_HSE06": {"coupling_eV_per_u½Å": 0.094, "coupling_taken_at": "Ge_Al–Ge_Al(-2)", "Sommerfeld_factor_at_300_K": 0.0077, "coefficient_at_300_K_cm³_per_s": 5.9e-10, "cross_section_cm²": {"150 K": 2.8e-18, "450 K": 8.4e-17}, "its_activation_energy_near_300_K_eV": 0.08}}, "hole_capture": {"reaction": "Ge_Al–Ge_Al(-2) + h⁺ → Ge_Al–Ge_Al(-1)", "centre": "attractive", "energy_released_eV": {"HSE06": 4.64, "DD-r²SCAN": 5.25, "HISS": 5.19, "r²SCAN": 4.11}, "barrier_rests_on_an_extended_curve_in": "HSE06, DD-r²SCAN and HISS", "barrier_on_the_curves_eV": {"HSE06": "over 2.5", "DD-r²SCAN": "over 2.5", "HISS": "over 2.5", "r²SCAN": "not found, as too few points count"}, "Marcus's_barrier_eV": {"HSE06": 1.81, "DD-r²SCAN": 2.3, "HISS": 2.04, "r²SCAN": 1.39}, "emitted_light_eV": {"HSE06": 3.39, "DD-r²SCAN": 3.94, "HISS": 3.85, "r²SCAN": 2.9}, "its_width_at_0_K_eV": {"HSE06": 0.53, "DD-r²SCAN": 0.53, "HISS": 0.53, "r²SCAN": 0.52}, "doubts_on_the_cross_section": "In HSE06 the capture releases over three times its relaxation energy, where one vibration gives far too little, and other routes usually take over. An attractive centre often captures much faster through its hydrogen-like states.", "direct_multiphonon_cross_section_at_300_K_cm²": {"HSE06": "under 1e-24", "DD-r²SCAN": "under 1e-24", "HISS": "under 1e-24"}, "in_HSE06": {"coupling_eV_per_u½Å": 0.033, "coupling_taken_at": "Ge_Al–Ge_Al(-1)", "Sommerfeld_factor_at_300_K": 32.0}}, "agreement_between_methods": {"the_level_lies": {"in the gap's upper half": "HSE06, DD-r²SCAN, HISS and r²SCAN"}, "the_lower_barrier_on_the_curves_is": {"the electron's": "HSE06, DD-r²SCAN and HISS"}, "the_electron's_capture_is": {"not inverted": "HSE06, DD-r²SCAN, HISS and r²SCAN"}, "the_hole's_capture_is": {"inverted": "HSE06, DD-r²SCAN, HISS and r²SCAN"}, "range_of_λ_among_the_hybrids_as_percent_of_its_mean": 11}, "atoms_in_HSE06": {"orbital_that_takes_the_carrier": "By Löwdin's projections at x = 0.4 and one k-point, which can make like atoms differ, it has 33% on Ge2 (mostly s), 18% on N7 (mostly p), 11% on N4 (mostly p) and 11% on N2 (mostly p), and 4% on the half of the atoms that is furthest from the defect.", "bonds_and_near_distances_that_change_most_Å_from_-1_to_-2": ["N7–Al2 2.631 → 1.954", "N7–Ge2 2.035 → 2.563", "Al2–N11 1.945 → 2.089", "Al1–N7 1.899 → 1.839", "Al2–N9 1.908 → 1.959", "Al2–N8 1.905 → 1.953"], "columns": "atom | place at x = 0, in Å from the defect's middle | move to x = 1, in Å | moments at x = 0 and 1, in μB | Bader charges likewise", "nearest_atoms": ["Ge1 | 0.91 -0.53 -1.33 | -0.01 0.00 0.01 | 0.00 0.00 | 1.06 1.05", "Ge2 | -0.91 0.53 1.33 | -0.10 0.06 -0.01 | 0.27 0.00 | 1.55 1.04", "N1 | 0.69 -0.40 1.43 | -0.08 0.05 0.07 | 0.00 0.00 | -2.21 -2.22", "N2 | -0.64 2.27 0.42 | -0.01 0.03 -0.08 | 0.12 0.00 | -2.25 -2.29", "N3 | 0.86 -2.35 -2.14 | 0.00 0.01 0.00 | 0.00 0.00 | -2.28 -2.28", "N4 | -2.29 -0.57 0.41 | -0.03 -0.01 -0.07 | 0.13 0.00 | -2.25 -2.29", "N5 | 2.46 0.44 -2.13 | -0.01 -0.01 0.01 | 0.00 0.00 | -2.28 -2.28", "N6 | -0.69 0.40 -2.08 | 0.01 -0.01 -0.02 | 0.00 0.00 | -2.27 -2.26", "N7 | -0.78 0.46 3.36 | 0.09 -0.05 0.50 | 0.15 0.00 | -2.26 -2.46", "Al1 | 0.86 -0.49 3.42 | 0.01 -0.01 0.06 | 0.01 0.00 | 2.50 2.50", "N8 | -2.29 -0.52 5.55 | -0.06 -0.04 0.04 | 0.00 0.00 | -2.49 -2.48", "N9 | -0.69 2.25 5.55 | 0.00 0.08 0.05 | 0.00 0.00 | -2.49 -2.48", "N10 | 0.88 -0.51 5.46 | 0.10 -0.06 0.10 | 0.01 0.00 | -2.47 -2.46", "Al2 | -0.68 0.40 5.99 | 0.02 -0.01 -0.18 | 0.01 0.00 | 2.49 2.50", "N11 | -0.69 0.40 7.93 | 0.00 0.00 -0.03 | 0.00 0.00 | -2.48 -2.47"]}, "curves_in_HSE06": {"columns": "x | Q in u½Å | the cell's energy in eV above its own minimum, of Ge_Al–Ge_Al(-1) | of Ge_Al–Ge_Al(-2). Brackets mark a point that the curve leaves out, as one charge's electrons are changing their state there or before it, and a dash one that wasn't obtained.", "points": ["-0.94 | -2.60 | 2.670 | –", "-0.76 | -2.10 | 1.463 | (3.580)", "-0.56 | -1.54 | 0.660 | (2.757)", "-0.35 | -0.96 | 0.215 | (2.167)", "0.00 | 0.00 | 0.000 | 1.401", "0.20 | 0.55 | 0.048 | 1.005", "0.40 | 1.10 | 0.177 | 0.642", "0.60 | 1.65 | 0.376 | 0.329", "0.80 | 2.21 | 0.655 | 0.096", "1.00 | 2.76 | 1.052 | 0.000", "1.25 | 3.45 | (1.835) | 0.234", "1.39 | 3.83 | (2.398) | 0.647", "1.53 | 4.23 | – | 1.461", "1.67 | 4.60 | – | 2.672"]}, "host_crystal": {"primitive_cell_Å": ["3.1071 0.0000 0.0000", "-1.5536 2.6908 0.0000", "0.0000 0.0000 4.9789"], "supercell_matrix": [[-4, 0, 0], [1, -2, 2], [2, 5, 0]], "nearest_image_Å": 12.4, "means_over_directions_in_r²SCAN": {"optical_permittivity": 4.24, "static_permittivity": 8.23, "mean_longitudinal_optical_phonon_meV": 113}, "masses_of_one_band_and_valley_in_HSE06": {"electron": {"density_of_states": 0.3, "harmonic_mean": 0.3}, "hole": {"density_of_states": 1.6, "harmonic_mean": 0.64}}}, "notes_on_the_results": {"notes_with_values_in_HSE06_unless_they_name_another_method": ["This Ge_Al–Ge_Al(-1) lies 0.10 eV above the lowest that was found at that charge, and so is metastable. The level between the two charges' lowest states is at 4.74 eV from the valence band's edge.", "Ge_Al–Ge_Al(-1) is never the lowest charge (a negative U), by at least 0.32 eV: 0 and -2 are equal at 5.06 eV from the valence band's edge."]}, "run_times": ["HSE06 relaxation and search for lower electronic states in our DFT code, 4 runs (160 atoms): 16 to 24 s each on one H100.", "HSE06 in our DFT code: both charges' relaxations, the points of both curves, and the searches for lower electronic states (160 atoms): 126 s on one H100.", "HSE06 relaxation of the perfect supercell, and band edges in the primitive cell, in our DFT code (160 atoms): 16 s on one H200.", "HSE06 electron–phonon couplings with the band edges in our DFT code (160 atoms): 83 s on one H100.", "DD-r²SCAN in our DFT code: both charges' relaxations, the points of both curves, and the searches for lower electronic states (160 atoms): 157 s on one H100.", "DD-r²SCAN relaxation of the perfect supercell, and band edges in the primitive cell, in our DFT code (160 atoms): 17 s on one H200.", "HISS in our DFT code: both charges' relaxations, the points of both curves, and the searches for lower electronic states (160 atoms): 156 s on one H100.", "HISS relaxation of the perfect supercell, and band edges in the primitive cell, in our DFT code (160 atoms): 34 s on one H200.", "r²SCAN in our DFT code: both charges' relaxations, the points of both curves, and the searches for lower electronic states (160 atoms): 515 s on 32 vCPUs (AMD EPYC 9755).", "r²SCAN relaxation of the perfect supercell, and band edges in the primitive cell, in our DFT code (160 atoms): 12 s on one H200."]}